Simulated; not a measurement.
{"material": "ZrO2 with Lu on 6.25% of the cation sites and compensating vacancies on 1.56% of the O sites, as a (001) film at -2% biaxial strain", "series": ["ZrO2 with 2 X on cation sites and 1 anion vacancy, in a cell of 32 formula units, as a (001) film at -2% strain: the element X changes", "Fluorite oxides with 2 Lu on cation sites and 1 anion vacancy, in a cell of 32 formula units, as a (001) film at -2% strain: the host changes", "ZrO2 with 2 Lu on cation sites and 1 anion vacancy, in a cell of 32 formula units, as a (001) film: the strain changes"], "method": "Plane-wave PAW DFT in our DFT code, with static nuclei, in a neutral periodic cell of 32 formula units, Zr30Lu2O63. Structures were searched with the learned potential PET-MAD, which also proposed the steps, and relaxed on r²SCAN+rVV10's forces at the k-point (¼, ¼, ¼). Values in r²SCAN, PBEsol and LDA are each relaxed again in that functional, on its own lattice, and HSE06's are single points on the r²SCAN+rVV10 structures. Energies, gaps and charges are taken on four k-points that include Γ, after a search for lower electronic states, which also tries spin in the main method, and in the others if the gap is narrow. A gap is between the last filled and the first empty level there, a defect's included. The smooth cutoff is centred at 570 eV, or 510 eV in HSE06. The film is a bulk cell with no surfaces, whose plane is held at this strain from the same composition's stress-free polar phase (positive is tensile). It can stretch and shear out of that plane. The polar phase's long axis is a, its polar and spacer layers alternate along b, and its polar axis is c. Space groups are those of the pure oxides. The starting state was tested for a plateau by relaxing its atoms further, towards 0.001 eV/Å, and then its cell if they moved, and any fall of over 0.5 meV per formula unit was kept. The reversed states and any minimum on a route weren't tested so. The cations are in one fixed quasi-random arrangement. Coordinations are Hoppe's effective ones, with their weighted bond lengths. The dopants' and vacancies' sites aren't searched again in the reversed state, so it can differ in energy. Uniform reversal is a climbing elastic band on which the rows of anions along c are held in step, as is the ions' net shift along a and b. The atoms are otherwise free. A barrier is its top over the starting state. That top wasn't tested for a second unstable direction, so a lower way may lie beside it. The polarisation is half the charge that a reversal moves along c, by Berry phases. Those phases, and the images' and the reversed state's energies, are at (¼, ¼, ¼). The steepest slope is the field along c at which the band's own path would run downhill throughout. Nothing is relaxed in a field, so it only estimates the intrinsic coercive field. Real films switch by nuclei and moving walls, at lower fields. The free path holds no atoms, and its barrier depends on the cell's size. It was searched with PET-MAD, on which its way between the saddles rests. The other methods have only the saddle that is highest in the main one.", "known_errors": ["The checks against measurements give mean differences, for r²SCAN+rVV10 unless another method is named. Our marks were set beforehand. A value's is in brackets, and changes between compositions or stresses have to be within 50% of their size, with 80% going the right way.", "The polarisation by the tetragonal route, against spontaneous ones inferred from Y-doped HfO2 films: 12% off on 3 values (mark 20%). This met our marks.", "That polarisation, against √3 times the remanent one of (111) HfO2 films with Ce, Y or Zr: 2.1 times as large on 5 values (mark 20%); the changes are 46% off; 2 of 2 go the right way. This missed our marks. A remanent value counts only the part of a film that is polar and switches.", "The steepest slope of a uniform reversal's energy against its polarisation, on the route where it's least, against the coercive fields along c of (111) HfO2 films with Ce, Y or Zr: 7.7 times as large on 5 values (mark 50%). This missed our marks. Films switch by nuclei and moving walls.", "Barriers have no measured values. Other dopants weren't checked, nor the effects of vacancies or strain.", "VASP's r²SCAN+rVV10 differs by 4% on 22 barriers (of 74 meV per formula unit on average).", "In undoped crystals, on 24 barriers (of 106 meV per formula unit on average), the differences from the RPA are 5% for r²SCAN+rVV10, 7% for r²SCAN, 5% for PBEsol, 9% for LDA and 12% for HSE06.", "The free path is searched twice, the second time harder, and the lower sound one is kept. ", "Our DFT code warns that the Berry phases' mesh is coarse, but 2×2×4 k-points changed 15 polarisations by 0.3% at most.", "Another quasi-random arrangement of the dopants changed 48 uniform barriers by 11% on average, and 37 meV per formula unit at most."], "starting_state": {"r²SCAN+rVV10": {"a_b_c_A": [5.169, 4.97, 5.176], "angles_deg": [89.7, 89.9, 90.0], "volume_per_cation_site_A3": 33.24, "by_element": {"Lu": {"coordination": 6.4, "bond_A": 2.201, "bader_charge_e": 2.2}, "Zr": {"coordination": 6.7, "bond_A": 2.128, "bader_charge_e": 2.68}, "O": {"coordination": 3.4, "bond_A": 2.13, "bader_charge_e": -1.35}}, "mean_anion_shifts_from_fluorite_A": {"tetragonal_along_a": 0.332, "polar_along_c": 0.285, "antipolar_along_c": 0.279}, "mean_stress_in_the_plane_GPa": -9.5}, "gap_eV": {"r²SCAN+rVV10": 3.7, "HSE06": 4.84}}, "uniform_reversal": {"by the tetragonal structure": {"motion": "The threefold oxygens go back through their fluorite sites, and the same layers end polar.", "barrier_meV_per_formula_unit": {"r²SCAN+rVV10": 31.1, "r²SCAN": 31.5, "HSE06": 29.8}, "polarisation_uC_per_cm2": {"r²SCAN+rVV10": 54.7, "r²SCAN": 53.4, "PBEsol": 55.1, "LDA": 55.5}, "steepest_slope_as_a_field_there_and_back_MV_per_cm": {"r²SCAN+rVV10": [7.9, 7.3], "r²SCAN": [7.8, 6.6], "PBEsol": [7.6, 7.1], "LDA": [10.2, 9.9]}, "reversed_state's_energy_meV_per_formula_unit": {"r²SCAN+rVV10": 10.3, "r²SCAN": 10.3, "PBEsol": 9.8, "LDA": 9.2}, "r²SCAN+rVV10": {"tetragonal_minimum": "yes", "note": "A structure on the way lies below both polar states, so they're only metastable against it.", "anions'_mean_travel_against_the_cations_A": 0.564, "effective_charge_of_an_anion_over_that_travel_e": -2.05, "images": {"charge_switched_uC_per_cm2": [0.0, 6.8, 14.5, 24.3, 31.8, 41.5, 53.9, 66.6, 77.1, 86.1, 94.8, 102.4, 109.4], "energy_meV_per_formula_unit": [0.0, 5.5, 17.6, 25.5, 21.2, 7.2, -3.3, 8.2, 24.7, 31.0, 25.4, 15.4, 10.3], "largest_force_left_eV_per_A": 0.04}}, "top": {"r²SCAN+rVV10": {"a_b_c_A": [5.169, 4.97, 5.17], "angles_deg": [90.5, 90.2, 90.0], "volume_per_cation_site_A3": 33.2, "by_element": {"Lu": {"coordination": 6.6, "bond_A": 2.208, "bader_charge_e": 2.21}, "Zr": {"coordination": 6.5, "bond_A": 2.127, "bader_charge_e": 2.69}, "O": {"coordination": 3.4, "bond_A": 2.132, "bader_charge_e": -1.35}}, "mean_anion_shifts_from_fluorite_A": {"tetragonal_along_a": 0.274, "polar_along_c": -0.151, "antipolar_along_c": -0.122}, "mean_stress_in_the_plane_GPa": -9.6}, "gap_eV": {"r²SCAN+rVV10": 4.08, "HSE06": 5.25}}}, "with the layers changing roles": {"motion": "The spacer layers turn polar as the polar ones turn into spacers. Halfway is the Pbcn structure, or the tetragonal one where the antipolar shift vanishes.", "barrier_meV_per_formula_unit": {"r²SCAN+rVV10": 37.9, "r²SCAN": 37.7, "PBEsol": 35.9, "HSE06": 35.6}, "polarisation_uC_per_cm2": {"r²SCAN+rVV10": 54.2, "r²SCAN": 52.9, "PBEsol": 54.5, "LDA": 54.9}, "steepest_slope_as_a_field_there_and_back_MV_per_cm": {"r²SCAN+rVV10": [8.5, 6.6], "r²SCAN": [7.6, 6.2], "PBEsol": [8.2, 6.2], "LDA": [11.2, 9.2]}, "reversed_state's_energy_meV_per_formula_unit": {"r²SCAN+rVV10": 19.1, "r²SCAN": 18.9, "PBEsol": 19.2, "LDA": 19.7}, "antipolar_shift_near_halfway_A": {"r²SCAN+rVV10": 0.01, "r²SCAN": 0.01, "PBEsol": 0.0, "LDA": 0.0}, "r²SCAN+rVV10": {"anions'_mean_travel_against_the_cations_A": 0.558, "effective_charge_of_an_anion_over_that_travel_e": -2.05, "images": {"charge_switched_uC_per_cm2": [0.0, 11.0, 21.8, 32.4, 41.9, 49.7, 54.4, 59.6, 67.2, 76.9, 87.3, 97.5, 108.4], "energy_meV_per_formula_unit": [0.0, 11.8, 25.0, 22.1, 9.8, 1.6, 0.2, 12.5, 29.3, 37.9, 29.6, 19.1], "largest_force_left_eV_per_A": 0.04}}, "top": {"r²SCAN+rVV10": {"a_b_c_A": [5.169, 4.97, 5.171], "angles_deg": [90.4, 90.4, 90.0], "volume_per_cation_site_A3": 33.21, "by_element": {"Lu": {"coordination": 6.5, "bond_A": 2.207, "bader_charge_e": 2.21}, "Zr": {"coordination": 6.5, "bond_A": 2.125, "bader_charge_e": 2.69}, "O": {"coordination": 3.3, "bond_A": 2.129, "bader_charge_e": -1.35}}, "mean_anion_shifts_from_fluorite_A": {"tetragonal_along_a": 0.28, "polar_along_c": -0.156, "antipolar_along_c": 0.136}, "mean_stress_in_the_plane_GPa": -10.0}, "gap_eV": {"r²SCAN+rVV10": 4.02, "HSE06": 5.15}}}, "across the cation planes": {"motion": "The threefold oxygens go on through a plane of cations, by the Pbcm structure. That moves charge the opposite way to the other two routes.", "barrier_meV_per_formula_unit": {"r²SCAN+rVV10": 122.0, "r²SCAN": 132.4, "PBEsol": 122.9, "LDA": 122.8, "HSE06": 149.6}, "polarisation_uC_per_cm2": {"r²SCAN+rVV10": 65.3, "r²SCAN": 66.0, "PBEsol": 65.5, "LDA": 67.0}, "steepest_slope_as_a_field_there_and_back_MV_per_cm": {"r²SCAN+rVV10": [17.4, 16.6], "r²SCAN": [18.2, 16.9], "PBEsol": [17.8, 17.5], "LDA": [18.5, 17.4]}, "reversed_state's_energy_meV_per_formula_unit": {"r²SCAN+rVV10": 1.5, "r²SCAN": 1.6, "PBEsol": 1.6, "LDA": 1.3}, "r²SCAN+rVV10": {"anions'_mean_travel_against_the_cations_A": 0.704, "effective_charge_of_an_anion_over_that_travel_e": -1.95, "images": {"charge_switched_uC_per_cm2": [0.0, 7.8, 17.8, 29.3, 41.9, 54.3, 72.8, 93.7, 112.3, 122.8, 130.6], "energy_meV_per_formula_unit": [0.0, 7.2, 32.4, 73.3, 109.3, 121.5, 111.6, 96.2, 35.6, 8.6, 1.5], "largest_force_left_eV_per_A": 0.07}}, "top": {"r²SCAN+rVV10": {"a_b_c_A": [5.169, 4.97, 5.127], "angles_deg": [89.8, 89.9, 90.0], "volume_per_cation_site_A3": 32.92, "by_element": {"Lu": {"coordination": 5.9, "bond_A": 2.196, "bader_charge_e": 2.19}, "Zr": {"coordination": 6.2, "bond_A": 2.12, "bader_charge_e": 2.67}, "O": {"coordination": 3.1, "bond_A": 2.114, "bader_charge_e": -1.34}}, "mean_anion_shifts_from_fluorite_A": {"tetragonal_along_a": 0.38, "polar_along_c": 0.576, "antipolar_along_c": 0.583}, "mean_stress_in_the_plane_GPa": -5.7}, "gap_eV": {"r²SCAN+rVV10": 3.3, "HSE06": 4.44}}}}, "easiest_uniform_route": {"r²SCAN+rVV10": "by the tetragonal structure", "r²SCAN": "by the tetragonal structure", "LDA": "by the tetragonal structure", "HSE06": "by the tetragonal structure"}, "lowest_free_path_found": {"search": "PET-MAD relaxed 14 paths, towards 3 reversed states. The one that was kept, by its r²SCAN+rVV10 top, began as the route by the tetragonal structure, taken as a moving front. It has 2 high summits in PET-MAD, of which r²SCAN+rVV10 refined 1.", "barrier_meV_per_formula_unit": {"r²SCAN+rVV10": 25.1, "r²SCAN": 26.2, "PBEsol": 23.6, "LDA": 16.8, "HSE06": 24.7}, "r²SCAN+rVV10": {"barrier_eV_per_cell": 0.8, "barrier_over_the_lowest_uniform_one": 0.81, "rows_of_oxygen_at_the_top": {"under a fifth of the way": 0, "on their way": 4, "over four fifths of the way": 4}}, "top": {"r²SCAN+rVV10": {"a_b_c_A": [5.169, 4.97, 5.169], "angles_deg": [91.0, 90.2, 90.0], "volume_per_cation_site_A3": 33.19, "by_element": {"Lu": {"coordination": 6.8, "bond_A": 2.219, "bader_charge_e": 2.21}, "Zr": {"coordination": 6.6, "bond_A": 2.13, "bader_charge_e": 2.69}, "O": {"coordination": 3.4, "bond_A": 2.135, "bader_charge_e": -1.35}}, "mean_anion_shifts_from_fluorite_A": {"tetragonal_along_a": 0.275, "polar_along_c": -0.154, "antipolar_along_c": -0.125}, "mean_stress_in_the_plane_GPa": -9.2}, "gap_eV": {"r²SCAN+rVV10": 4.18, "HSE06": 5.35}}}, "changes": {"from": "ZrO2 with Lu on 6.25% of the cation sites and compensating vacancies on 1.56% of the O sites, as a (001) film at 0% biaxial strain", "the barrier to uniform reversal by the tetragonal structure, in meV per formula unit": {"r²SCAN+rVV10": -0.5, "r²SCAN": 0.1, "HSE06": -1.9, "methods_agree_on_the_sign": "too close to tell"}, "the barrier to uniform reversal with the layers changing roles, in meV per formula unit": {"r²SCAN+rVV10": 2.6, "r²SCAN": 3.5, "PBEsol": 0.6, "HSE06": 1.8, "methods_agree_on_the_sign": "too close to tell"}, "the barrier to uniform reversal across the cation planes, in meV per formula unit": {"r²SCAN+rVV10": -16.8, "r²SCAN": -18.4, "PBEsol": -19.5, "LDA": -17.5, "HSE06": -21.6, "methods_agree_on_the_sign": "yes"}, "the barrier on the lowest free path found, in meV per formula unit": {"r²SCAN+rVV10": -3.2, "PBEsol": -4.9, "LDA": -7.5, "HSE06": -4.0, "methods_agree_on_the_sign": "yes"}, "the polarisation that reverses by the tetragonal structure, in μC/cm²": {"r²SCAN+rVV10": 5.8, "r²SCAN": 6.3, "PBEsol": 5.5, "LDA": 4.3, "methods_agree_on_the_sign": "yes"}, "the polarisation that reverses across the cation planes, in μC/cm²": {"r²SCAN+rVV10": -1.0, "r²SCAN": -1.5, "PBEsol": -0.7, "LDA": 0.6, "methods_agree_on_the_sign": "no"}}, "r²SCAN+rVV10_structure_at_the_top_by_the_tetragonal_structure": {"cell_A": [[10.338, 0.0, 0.0], [0.0, 9.939, 0.0], [-0.03, -0.099, 10.34]], "fractional_positions": {"Lu": "0.9883 0.0080 0.0289; 0.2502 0.5096 0.2829", "Zr": "0.9893 0.0073 0.5307; 0.0159 0.2458 0.2791; 0.0049 0.2494 0.7784; 0.9940 0.5081 0.0311; 0.9912 0.5040 0.5257; 0.0126 0.7520 0.2746; 0.0091 0.7457 0.7798; 0.2568 0.0036 0.2757; 0.2563 0.0008 0.7739; 0.2349 0.2362 0.0132; 0.2374 0.2443 0.5304; 0.2583 0.5071 0.7805; 0.2417 0.7471 0.0280; 0.2380 0.7416 0.5299; 0.4919 0.0058 0.0270; 0.4882 0.0056 0.5281; 0.5127 0.2411 0.2846; 0.5036 0.2489 0.7797; 0.5096 0.5108 0.0156; 0.4895 0.5062 0.5248; 0.5092 0.7422 0.2759; 0.5080 0.7507 0.7741; 0.7641 0.0085 0.2832; 0.7583 0.0077 0.7789; 0.7365 0.2458 0.0329; 0.7383 0.2441 0.5330; 0.7616 0.5062 0.2792; 0.7620 0.5097 0.7781; 0.7434 0.7526 0.0292; 0.7402 0.7452 0.5263", "O": "0.1418 0.1210 0.1500; 0.1092 0.1097 0.3979; 0.1383 0.1116 0.6484; 0.1122 0.1188 0.8963; 0.1148 0.3700 0.1314; 0.1587 0.3562 0.3889; 0.0809 0.3553 0.6266; 0.1582 0.3604 0.8740; 0.1393 0.6223 0.1443; 0.1059 0.6187 0.4016; 0.1408 0.6093 0.6503; 0.1112 0.6136 0.8989; 0.0968 0.8640 0.1339; 0.1727 0.8564 0.3769; 0.0830 0.8558 0.6257; 0.1644 0.8561 0.8757; 0.3874 0.1557 0.1442; 0.3591 0.1373 0.4017; 0.3887 0.1347 0.6526; 0.3577 0.1278 0.8964; 0.4151 0.3937 0.3662; 0.3367 0.3894 0.6320; 0.3981 0.3788 0.9048; 0.3935 0.6116 0.1481; 0.3642 0.6444 0.4069; 0.3900 0.6331 0.6539; 0.3649 0.6336 0.9005; 0.3404 0.8949 0.1234; 0.4228 0.9008 0.3652; 0.3362 0.8906 0.6228; 0.4121 0.8912 0.8742; 0.6381 0.1097 0.1522; 0.6132 0.1095 0.4050; 0.6361 0.1156 0.6542; 0.6048 0.1239 0.9023; 0.5741 0.3579 0.1290; 0.6690 0.3532 0.3755; 0.5813 0.3570 0.6273; 0.6544 0.3726 0.8842; 0.6483 0.6138 0.1448; 0.6089 0.6084 0.3952; 0.6406 0.6122 0.6453; 0.6144 0.6242 0.8929; 0.5804 0.8516 0.1208; 0.6691 0.8509 0.3694; 0.5838 0.8575 0.6240; 0.6601 0.8686 0.8817; 0.8842 0.1464 0.1570; 0.8628 0.1416 0.4056; 0.8879 0.1386 0.6521; 0.8530 0.1445 0.8995; 0.8384 0.3971 0.1205; 0.9172 0.3980 0.3684; 0.8334 0.3953 0.6250; 0.9129 0.3982 0.8745; 0.8942 0.6379 0.1522; 0.8584 0.6378 0.4019; 0.8907 0.6386 0.6511; 0.8620 0.6395 0.9032; 0.8357 0.8928 0.1313; 0.9194 0.8984 0.3737; 0.8292 0.9001 0.6170; 0.9103 0.8945 0.8649"}}, "run_times": ["tighter r²SCAN+rVV10 relaxations of the phases in our DFT code, 6 runs (95 atoms): 61 to 254 s each on 8 vCPUs (AMD EPYC 9755, Intel Xeon, Intel Xeon 6975P-C).", "one route's r²SCAN+rVV10 relaxations and elastic bands in our DFT code, with starts and steps from PET-MAD, 3 runs (95 atoms): 650 to 902 s each on 8 vCPUs (AMD EPYC 9755).", "a search for paths with PET-MAD, and its r²SCAN+rVV10 saddles in our DFT code, 2 runs (95 atoms): 1,090 to 1,876 s each on 16 vCPUs (AMD EPYC 9755).", "r²SCAN+rVV10 single points in our DFT code, with a search for lower electronic states and Bader charges (95 atoms): 1,481 s on 8 vCPUs (AMD EPYC 9755).", "the phases, bands and saddle relaxed again in r²SCAN, in our DFT code, with steps from PET-MAD (95 atoms): 2,121 s on 8 vCPUs (AMD EPYC 9755).", "tighter r²SCAN relaxations of the phases in our DFT code (95 atoms): 290 s on 8 vCPUs (AMD EPYC 9755).", "r²SCAN single points in our DFT code, with a search for lower electronic states (95 atoms): 681 s on 8 vCPUs (AMD EPYC 9755).", "the phases, bands and saddle relaxed again in PBEsol, in our DFT code, with steps from PET-MAD (95 atoms): 1,398 s on 8 vCPUs (AMD EPYC 9755).", "tighter PBEsol relaxations of the phases in our DFT code (95 atoms): 236 s on 8 vCPUs (AMD EPYC 9755).", "PBEsol single points in our DFT code, with a search for lower electronic states (95 atoms): 170 s on 8 vCPUs (AMD EPYC 9755).", "the phases, bands and saddle relaxed again in LDA, in our DFT code, with steps from PET-MAD (95 atoms): 1,315 s on 8 vCPUs (AMD EPYC 9755).", "tighter LDA relaxations of the phases in our DFT code (95 atoms): 135 s on 8 vCPUs (AMD EPYC 9755).", "LDA single points in our DFT code, with a search for lower electronic states (95 atoms): 140 s on 8 vCPUs (AMD EPYC 9755).", "HSE06 single points in our DFT code, with a search for lower electronic states (95 atoms): 63 s on one H100.", "r²SCAN+rVV10 single points in our DFT code, with a search for lower electronic states and Berry phases (95 atoms): 2,006 s on 8 vCPUs (AMD EPYC 9755).", "r²SCAN single points in our DFT code, with a search for lower electronic states and Berry phases (95 atoms): 2,590 s on 8 vCPUs (AMD EPYC 9755).", "PBEsol single points in our DFT code, with a search for lower electronic states and Berry phases (95 atoms): 445 s on 8 vCPUs (AMD EPYC 9755).", "LDA single points in our DFT code, with a search for lower electronic states and Berry phases (95 atoms): 464 s on 8 vCPUs (AMD EPYC 9755)."]}